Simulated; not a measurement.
{"material": "amorphous Mg₂₈In₂₆Sn₂₃Zn₂₃ oxide", "family": "amorphous oxide semiconductors", "design": {"base": "Sn", "second": "Zn", "second_percent": 23, "third": "Mg", "third_percent": 28, "fourth": "In", "fourth_percent": 26}, "nominal_atomic_percent": {"In": 11.02, "Mg": 11.86, "O": 57.63, "Sn": 9.75, "Zn": 9.75}, "method": "One cell of this glass, which learned potentials quenched from the melt and DFT then relaxed. One cell's values scatter about the glass's. Springs kept the hot anions from pairing. So fast a quench leaves more disorder than a real glass has, and the composition may really crystallise or unmix. VASP then calculated the cells in r²SCAN+rVV10 at one k-point, without spin. A cell counts as relaxed if no force is over 0.15 eV/Å. A learned potential proposes how the ions follow a strain or a field, and directions in which it slides are pinned. That can leave one cell's modulus a fifth too high. The moduli are Voigt's averages, an upper bound. Neighbours are counted within 1.32 times the cation's usual distance to its three nearest anions, and their means are over the cations. The mean bond length averages each kind of bond's median. The formation energy is from the elements' crystals and molecules, whose runs had their own cutoff and k-meshes, with no correction. The electrons' responses are plain r²SCAN's. ε∞ is from our DFT code, by perturbation theory on a 3×3×3 mesh, with the cells as VASP had relaxed them. The ions' part of κ is VASP's, with Born charges from a finite field at one k-point. The spectrum is VASP's, of independent electrons on a 3×3×3 mesh, with the empty bands raised by HSE06's shift. Tauc's line is fitted where α is 30,000 to 200,000 per cm, and no gap is given where it ends well below the cells' lowest transitions. The index is at 633 nm, from our DFT code's ε∞, with that spectrum's dispersion.", "check_against_measurements": {"summary": "Against measurements on dense films and bulk glasses of oxides and oxynitrides, this method's mean error, and its root-mean-square error in a change, were: density 1% low and 5% (45 cases); Young's modulus 18% low and 21% (29 cases); index 1% high and 3% (34 cases); dielectric constant κ 3% low and 37% (76 cases); Tauc gap 13% low and 23% (31 cases, and 1 with no value). Over amorphous materials of all sorts, they were 1% high and 2% for 50 bond lengths, and 1% high and 13% for 53 coordination numbers. No formation energy or thermal conductivity was compared. Those cases had ε∞ from VASP's finite field at one k-point, so the index and κ with our DFT code's ε∞ haven't been compared with measurements.", "properties": {"density": {"bar": "met", "least_change_taken_as_resolved": "12%"}, "Young's modulus": {"bar": "missed, with an error in a change of 21% (23% among films), against a bar of 11% and 64% for predicting no change", "least_change_taken_as_resolved": "26%"}, "refractive index": {"bar": "missed, with an error in a change of 4.1% among films, against a bar of 3.5% and 19% for predicting no change", "least_change_taken_as_resolved": "7%"}, "dielectric constant κ": {"bar": "missed, with an error in a change of 37% (45% among films), against a bar of 15% and 90% for predicting no change", "least_change_taken_as_resolved": "57%"}, "mean bond length": {"bar": "missed, with an error in a change of 2.7% among films, against a bar of 2% and 22% for predicting no change", "least_change_taken_as_resolved": "4%"}, "mean coordination number": {"bar": "missed, with an error in a change of 13% (15% among films), against a bar of 10% and 69% for predicting no change", "least_change_taken_as_resolved": "17%"}}}, "atoms_in_the_cell": {"In": 12, "Mg": 12, "O": 60, "Sn": 10, "Zn": 10}, "density_g_per_cm3": 5.839, "youngs_modulus_gpa": 127.119, "mean_coordination": 5.273, "mean_bond_length_angstrom": 2.083, "formation_energy_ev_per_atom": -2.0, "static_dielectric_constant": 14.717, "refractive_index": 2.064, "bulk_modulus_gpa": 120.659, "shear_modulus_gpa": 47.991, "electronic_dielectric_constant": 4.063, "hse06_gap_between_levels_at_gamma_ev": 2.406, "failures": [], "structure_from_the_learned_potential": {"cubic_cell_side_angstrom": 10.86, "positions_angstrom": {"In": [[2.207, 6.542, 3.697], [6.232, 0.362, 8.134], [8.268, 5.786, 6.196], [2.052, 6.888, 7.598], [5.494, 5.244, 4.711], [7.021, 7.39, 10.807], [10.311, 7.008, 1.198], [10.46, 8.233, 5.804], [2.687, 4.0, 8.436], [1.966, 8.895, 1.312], [10.484, 10.664, 3.746], [5.923, 2.997, 10.266]], "Mg": [[8.327, 1.396, 1.212], [4.703, 8.068, 2.607], [8.918, 9.703, 0.498], [5.302, 10.257, 0.625], [5.39, 0.299, 5.345], [10.374, 4.016, 7.38], [5.858, 3.239, 7.219], [7.936, 9.913, 5.961], [8.186, 4.32, 9.399], [9.918, 6.965, 8.953], [4.217, 8.986, 8.709], [0.531, 1.25, 6.281]], "O": [[7.489, 2.84, 3.005], [6.229, 4.557, 8.78], [3.048, 7.081, 1.781], [6.332, 8.794, 3.71], [9.572, 2.149, 6.865], [6.28, 6.506, 6.199], [9.067, 5.427, 8.041], [2.968, 2.167, 2.118], [2.729, 10.169, 7.804], [0.026, 5.898, 10.438], [7.001, 3.841, 5.732], [5.017, 1.503, 6.807], [0.642, 7.677, 2.726], [7.891, 3.074, 0.301], [3.561, 5.871, 9.23], [3.753, 9.968, 4.867], [1.351, 10.561, 2.552], [9.305, 0.609, 10.49], [0.119, 2.509, 1.471], [2.103, 1.585, 4.548], [7.458, 0.722, 4.923], [0.45, 8.152, 8.092], [9.523, 0.05, 2.019], [2.701, 8.548, 10.019], [1.466, 4.563, 4.011], [6.039, 9.666, 6.543], [9.988, 3.243, 9.33], [1.118, 5.108, 7.648], [3.989, 2.455, 9.235], [1.833, 0.381, 10.646], [5.316, 8.022, 0.741], [8.208, 10.554, 7.836], [4.981, 1.585, 0.693], [9.011, 9.28, 4.422], [0.484, 10.183, 5.6], [4.248, 6.928, 4.244], [9.599, 4.246, 5.426], [5.111, 0.953, 3.501], [2.0, 2.532, 6.998], [10.272, 1.831, 4.327], [1.92, 3.579, 10.441], [3.93, 7.651, 7.208], [8.649, 7.948, 6.763], [7.933, 5.606, 0.094], [5.607, 4.18, 1.304], [9.772, 4.95, 1.993], [5.14, 10.412, 9.583], [3.835, 9.847, 1.951], [0.176, 9.095, 0.121], [8.524, 7.99, 1.638], [0.22, 0.388, 8.247], [7.22, 2.175, 8.658], [8.656, 8.278, 9.863], [6.018, 7.645, 8.894], [9.425, 6.678, 4.526], [1.574, 7.55, 5.561], [4.253, 4.552, 6.837], [7.042, 5.887, 3.226], [7.087, 10.65, 1.269], [4.318, 3.725, 4.067]], "Sn": [[5.046, 2.687, 2.528], [0.004, 3.962, 0.144], [8.008, 7.725, 3.527], [3.115, 0.309, 3.329], [9.282, 1.268, 8.658], [7.679, 4.509, 1.772], [8.463, 2.541, 4.996], [2.993, 1.934, 0.1], [5.161, 6.096, 7.924], [1.186, 9.767, 9.209]], "Zn": [[0.16, 0.607, 0.849], [3.719, 6.924, 10.849], [3.271, 1.158, 7.597], [7.631, 8.622, 8.241], [5.017, 8.287, 5.556], [10.416, 5.044, 3.889], [1.009, 2.679, 3.224], [2.287, 9.492, 5.976], [2.774, 3.343, 5.291], [6.995, 10.694, 3.15]]}}, "structure_relaxed_by_dft": {"cubic_cell_side_angstrom": 10.833, "positions_angstrom": {"In": [[2.201, 6.523, 3.684], [6.205, 0.365, 8.109], [8.245, 5.775, 6.179], [2.045, 6.882, 7.581], [5.483, 5.232, 4.686], [7.001, 7.375, 10.784], [10.285, 6.988, 1.201], [10.43, 8.217, 5.798], [2.67, 3.993, 8.429], [1.962, 8.873, 1.297], [10.46, 10.636, 3.732], [5.907, 2.996, 10.233]], "Mg": [[8.296, 1.39, 1.202], [4.688, 8.044, 2.603], [8.903, 9.674, 0.499], [5.285, 10.22, 0.623], [5.37, 0.296, 5.331], [10.357, 4.004, 7.354], [5.839, 3.232, 7.197], [7.912, 9.882, 5.953], [8.173, 4.314, 9.369], [9.907, 6.943, 8.952], [4.211, 8.958, 8.678], [0.527, 1.254, 6.25]], "O": [[7.453, 2.833, 2.996], [6.221, 4.554, 8.752], [3.035, 7.053, 1.778], [6.302, 8.768, 3.715], [9.541, 2.146, 6.845], [6.257, 6.491, 6.181], [9.056, 5.424, 8.021], [2.969, 2.164, 2.117], [2.722, 10.131, 7.777], [0.046, 5.881, 10.415], [6.981, 3.834, 5.716], [4.99, 1.508, 6.785], [0.638, 7.671, 2.727], [7.877, 3.071, 0.293], [3.56, 5.836, 9.216], [3.749, 9.933, 4.844], [1.347, 10.537, 2.539], [9.287, 0.61, 10.464], [0.118, 2.497, 1.472], [2.103, 1.573, 4.554], [7.433, 0.723, 4.928], [0.426, 8.135, 8.058], [9.488, 0.049, 2.015], [2.686, 8.505, 9.972], [1.471, 4.548, 3.993], [6.013, 9.648, 6.538], [9.967, 3.235, 9.296], [1.113, 5.105, 7.629], [3.98, 2.443, 9.207], [1.841, 0.366, 10.613], [5.293, 8.008, 0.737], [8.183, 10.525, 7.826], [4.987, 1.583, 0.694], [8.974, 9.272, 4.403], [0.476, 10.157, 5.59], [4.233, 6.903, 4.226], [9.577, 4.241, 5.416], [5.106, 0.944, 3.491], [1.975, 2.532, 6.998], [10.251, 1.827, 4.322], [1.917, 3.563, 10.432], [3.921, 7.626, 7.187], [8.596, 7.945, 6.72], [7.93, 5.599, 0.089], [5.593, 4.186, 1.299], [9.752, 4.937, 1.988], [5.108, 10.391, 9.558], [3.822, 9.822, 1.941], [0.169, 9.069, 0.115], [8.499, 7.97, 1.636], [0.221, 0.391, 8.218], [7.196, 2.173, 8.63], [8.642, 8.252, 9.842], [5.996, 7.632, 8.878], [9.409, 6.668, 4.517], [1.567, 7.524, 5.539], [4.231, 4.533, 6.815], [7.028, 5.875, 3.214], [7.068, 10.61, 1.263], [4.314, 3.708, 4.057]], "Sn": [[5.057, 2.678, 2.524], [0.002, 3.946, 0.144], [7.987, 7.712, 3.523], [3.109, 0.311, 3.319], [9.255, 1.265, 8.633], [7.664, 4.503, 1.766], [8.446, 2.535, 4.99], [2.996, 1.919, 0.104], [5.148, 6.079, 7.904], [1.177, 9.742, 9.176]], "Zn": [[0.159, 0.603, 0.844], [3.715, 6.89, 10.825], [3.249, 1.154, 7.584], [7.606, 8.602, 8.225], [5.012, 8.258, 5.536], [10.398, 5.035, 3.882], [1.019, 2.677, 3.218], [2.283, 9.457, 5.95], [2.793, 3.328, 5.305], [6.992, 10.664, 3.151]]}}, "run_times": ["r²SCAN response to a field in our DFT code, 4 runs (99 to 104 atoms): 27 to 32 s each on one H100."]}